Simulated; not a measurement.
{"formula": "CuScSnSe3", "space_group": "C2/m", "property": "Mössbauer parameters", "of": {"nucleus": "119Sn"}, "method": {"name": "r²SCAN", "program": "dft", "known_error": "In our tests its isomer shifts missed 27 measured ones by 0.12 mm/s on average, and its splittings were typically a quarter off, and too large for tin(II)."}, "notes": ["The parameters are for atoms at rest. Velocities are for the γ ray of 23.87 keV. The splitting has the sign of eQVzz, for the excited level's tabulated quadrupole moment Q of −132 mb (Stone, IAEA, INDC(NDS)-0833, 2021).", "The isomer shift is against CaSnO₃ or SnO₂, from the density at the nucleus by a straight line that is fitted to the measured shifts of 27 sites. How well it ranks similar crystals hasn't been tested.", "Spin–orbit coupling is left out, which can move the gradients at and beside Sn. In our tests it moved some heavy elements' by next to nothing, and Bi's in Bi₂Se₃ by over half.", "The remaining notes are on the crystal's structure and ground state.", "r²SCAN puts Cu's and Ag's filled d levels too high, so such a compound's gap is typically 0.6 to 1.1 eV too narrow, and can close."], "structure": {"cell": {"a": 17.602, "b": 3.902, "c": 8.047, "beta": 102.5}, "sites": [["Cu", "4i", 0.0387, 0, 0.7034], ["Sc", "4i", 0.3375, 0, 0.4172], ["Sn", "4i", 0.3722, 0, 0.9288], ["Se", "2a", 0, 0, 0], ["Se", "2d", 0, 0.5, 0.5], ["Se", "4i", 0.1772, 0, 0.3571], ["Se", "4i", 0.1767, 0, 0.8172]], "relaxed_in": "r²SCAN", "starting_structure": "a calculated one from the Open Quantum Materials Database"}, "values": {"sites": {"Sn": {"isomer_shift_mm_per_s": 3.87, "quadrupole_splitting_mm_per_s": -0.55, "Vzz_1e21_V_per_m2": 6.5, "asymmetry": 0.38, "Vzz_axis": "at 88° to its shortest bond (to Se)"}}}, "ground_state": {"method": "r²SCAN", "program": "dft", "energy_above_hull_meV_per_atom": 99, "magnetic_order": "none"}, "notes_on_the_results": {"notes": ["By Löwdin's projections, Sn's valence shell holds 1.91 s and 1.63 p electrons, of which the p orbital along the axis of Vzz holds 0.51 electrons, and the two across it 0.56 each on average. These counts move charge from anions to cations, so they compare only between sites with like neighbours, and to about 0.03 electron. In our tests an imbalance of under 0.2 electron followed the gradient poorly. In a few test crystals an s electron was worth about +3.6 mm/s of shift, and a p electron −0.4."]}, "run_times": {"this_property": ["r²SCAN single point with electric field gradients (12 atoms, 160 k-points): 48 s on 4 vCPUs (Intel Xeon).", "r²SCAN single point (12 atoms, 160 k-points): 69 s on 4 vCPUs (Intel Xeon).", "Together these used 7.8 vCPU-minutes."]}}